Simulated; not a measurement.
{"film": "amorphous In–Ga–Zn oxide (In:Ga:Zn = 2:3:1)", "defect": "one H in an oxygen vacancy", "method": "Plane-wave PAW DFT in VASP 6.6.1, with the potentials In_d, Ga_d_GW, Zn, O and H, at 450 eV, in a periodic amorphous cell of about 72 metal atoms, made self-consistent at the one k-point (¼, ¼, ¼). Each run begins with a rough one in PBEsol, which in a charged cell gives a BRMIX warning, as it starts from neutral atoms. Every run is a single point at a structure that r²SCAN relaxed in our DFT code, in a cell that a learned potential had quenched. A defect's structure is a minimum from a search about one site. It needn't be the lowest there, nor its charge the stable one. The cell has one defect for about 100 O, and a uniform background cancels any charge. Its O are matched to the perfect film's by the least movement, which also names any vacant site, and a distance from the defect is from the nearest of that site and its H. r²SCAN and LAK are meta-GGAs, and HSE06 is a screened hybrid. A shift is a core electron's binding energy, as XPS sees it, less its element's mean in the perfect cell. An initial-state shift has no hole, and is that of the depth of r²SCAN's 1s level, for the metals too. A shift with the hole comes from the cost in total energy of taking an electron from one atom's O 1s, In 3d, Ga 2p or Zn 2p shell and out of the cell, while the valence electrons relax, without spin, and the atoms and the other core electrons are held. That cost less the 1s level's depth is set against its mean over eight O, or two atoms of that metal, drawn at random from the perfect cell, and the difference is added to the initial-state shift. A defect's cell is aligned with the perfect one on the levels of the half of the atoms that lie furthest from the defect. The atoms described are any hydroxyl's O, the nearest metal to any H on metal and, where electrons are trapped, the nearby metal or pair of metals whose spheres gain most s electrons in r²SCAN. Beside an H, those must also match the metals that hold the electrons in our DFT code. If that leaves no O or no metal, the most changed one is added, which is that within 4 Å whose 1s level the defect moves most, up or down. In, Ga and Zn count as bonded to O within 2.65, 2.35 and 2.5 Å, and to H within 2.45, 2.2 and 2.25, and H to O within 1.3.", "film's_making": "The film is modelled by 8 cubic, periodic and stoichiometric cells of 174 atoms, with no surface and no hydrogen of their own. A learned potential cooled each from a melt, at 10 K/ps from 1,900 to 700 K, at no pressure. r²SCAN relaxed the cells to zero pressure, though a cube keeps a shear stress of about 1 GPa, and aged them: it put a vacancy (neutral, and +2) or a proton at each O, or a hydride beside each metal atom, relaxed, undid that and relaxed again, and kept any form that was over 0.04 eV lower with no O–O or metal–metal bond. A wider search can still find lower ones. A sputtered or ALD film isn't made so, and its structure may differ.", "known_errors": "An initial-state shift can have the wrong sign beside a defect: in our first 450 or so defects, r²SCAN's hole added 0.4 to 1.0 eV at a hydroxyl, and took 0.3 to 1.0 eV from a metal with trapped electrons, 0.2 ± 0.1 from a hydride's metal and 0.1 ± 0.2 from an O beside a vacancy. Beside a charged defect that was alone, with no free carriers, the shifts would be roughly 0.2 eV higher for each positive charge and lower for each negative one, which can be 100% of them, and that isn't added. The few drawn atoms leave the zero of the shifts with a hole unsure by about 0.04 eV, or 8% of a shift of 0.5 eV. In five defects' cells, a cutoff of 600 eV or four k-points moved r²SCAN's shifts by at most 0.01 eV, or 2% of their mean size. Between gases, such shifts were within about 5% of those of PySCF with all electrons, though each metal had only two or three gases. No larger cell was tried, and no second code has repeated a film.", "lab_check": "Against hydroxyls' measured O 1s shifts in eight crystalline hydroxides and oxyhydroxides, r²SCAN's were 14% (0.16 eV) off on average, mostly too small, which passes our bar of 25%. LAK's and HSE06's were 12% off. In amorphous InGaZnO₄, ZnGa₂O₄ and ZnAl₂O₄, seven separations of O 1s from a metal's line, less the same in that metal's own oxide, were 92% (0.23 eV) off in r²SCAN, which misses that bar, though the sources themselves scatter by 0.1 to 0.3 eV. The shifts of metal–metal bonds in GaSe and InSe had the right sign and were 33% too small, but are too few for a test. No shift at a vacancy or a hydride was checked.", "series": "XPS shifts: single H atoms in oxygen vacancies in amorphous In–Ga–Zn oxide (In:Ga:Zn = 2:3:1)", "cell": {"name": "cell 3, site 101", "atoms_with_no_defect": "In24 Ga36 Zn12 O102", "side_Å": 12.95, "film's_density_g/cm³": 5.81}, "charge": "−1", "hydrogen_is": "H on metal", "metals_about_the_vacant_site_in_the_perfect_film": "Ga2Zn", "atoms_within_4_Å_of_the_defect_or_described_below,_by_their_numbers_in_this_cell,_xyz_in_Å": "the vacant site: -0.51 2.91 -0.68; H 173: 0.00 0.00 0.00; Ga 52: 1.17 -0.39 -0.91; Zn 68: -1.99 2.29 0.09; In 13: 0.13 3.77 1.00; O 142: -2.01 0.32 0.97; Ga 32: -0.74 0.06 2.29; In 15: 0.43 2.76 -2.98; Zn 66: -2.24 -1.03 -0.70; O 80: 0.09 -1.59 2.10; O 163: 2.37 -1.22 0.28; O 81: 1.53 1.28 -1.81; O 88: 0.03 4.72 -2.62; O 78: -1.38 -0.29 -2.35; O 161: 2.17 3.42 0.37; O 119: -1.02 -2.76 -0.52; O 159: 1.14 -1.62 -2.32; O 133: -3.06 3.66 0.87; O 140: -3.20 1.53 -1.34; O 129: -1.67 5.88 -0.56; O 90: 0.43 1.30 2.90; Ga 28: 1.96 -1.61 2.04; Ga 48: 2.74 2.48 -1.06; Ga 25: -0.89 -2.98 1.31; O 72: -1.29 2.15 -3.88; Ga 40: -2.48 1.07 -2.98; O 105: 2.58 3.79 -2.45; Ga 45: -0.19 -1.05 -3.53; Ga 39: -1.22 6.24 -2.33; O 155: 1.05 5.88 1.12; Ga 34: 1.68 5.60 -2.45", "about_this_form": ["Its H is bonded as at charge +1, and metals nearby trap the two further electrons. Except in Ga-rich films with no In, such forms nearly always lie over their site's form at +1 in HSE06, even with the Fermi level at the conduction edge.", "The film doesn't go back once this defect is undone, so its changes include a lasting rearrangement."], "atoms": [{"line": "O 1s of atom 133", "is": "the most changed O within 4 Å", "neighbours_(and_how_many_O_each_metal_has)": "Zn at 1.91 Å (3 O), In at 2.09 Å (5 O), In at 2.10 Å (6 O)", "from_the_defect_Å": 3.07, "in_the_perfect_film": "Zn at 1.96 Å (4 O), In at 2.13 Å (5 O), In at 2.15 Å (6 O)", "moved_from_there_Å": 0.23, "initial-state_shift_in_r²SCAN_eV": -0.79, "of_which_the_change_from_the_perfect_film_eV": -0.51, "shift_with_the_hole_eV": {"r²SCAN": -1.11, "LAK": -1.15, "HSE06": -1.15}}, {"line": "Ga 2p of atom 52", "is": "the nearest metal to an H on metal", "neighbours": "O at 1.87, 1.88 and 1.93 Å; H at 1.53 Å; nearest metal Ga at 3.02 Å", "from_the_defect_Å": 1.53, "in_the_perfect_film": "O at 1.87, 1.87, 1.88 and 1.89 Å; nearest metal Ga at 3.06 Å", "moved_from_there_Å": 0.28, "initial-state_shift_in_r²SCAN_eV": 0.24, "of_which_the_change_from_the_perfect_film_eV": 0.0, "shift_with_the_hole_eV": {"r²SCAN": 0.13, "LAK": 0.14, "HSE06": 0.14}}, {"line": "In 3d of atom 13", "is": "a metal with a share of the trapped electrons", "neighbours": "O at 2.14, 2.17 and 2.30 Å; nearest metal Zn at 2.74 Å", "from_the_defect_Å": 1.99, "in_the_perfect_film": "O at 2.04, 2.10, 2.14 and 2.17 Å; nearest metal Zn at 3.15 Å", "moved_from_there_Å": 0.35, "s_electrons_gained_in_r²SCAN": 0.2, "initial-state_shift_in_r²SCAN_eV": 0.15, "of_which_the_change_from_the_perfect_film_eV": -0.2, "shift_with_the_hole_eV": {"r²SCAN": -0.38, "LAK": -0.38, "HSE06": -0.42}}], "other_atoms_within_4_Å": {"columns": "the atom (and its neighbours), its distance from the defect in Å, its initial-state shift in r²SCAN, and the change in that from the perfect film, in eV", "rows": ["Zn 68 (3 O, was 4 O) 1.77 0.52 0.63", "O 142 (Ga2Zn2, was Ga2Zn) 2.26 0.59 0.40", "Ga 32 (4 O) 2.41 0.16 0.12", "In 15 (5 O, was 6 O) 2.50 0.22 0.38", "Zn 66 (4 O, was 5 O) 2.57 0.49 0.44", "O 80 (Ga3) 2.64 0.96 0.23", "O 163 (InGa2) 2.68 0.20 -0.19", "O 81 (InGa2) 2.69 0.56 0.36", "O 88 (InGa2) 2.71 -0.11 0.42", "O 78 (Ga2Zn) 2.74 -0.07 0.07", "O 161 (In2Ga) 2.93 -0.06 0.15", "O 119 (InGaZn2) 2.99 0.17 0.18", "O 159 (In2Ga2, was InGa2) 3.05 0.35 0.28", "O 140 (Ga2Zn) 3.10 0.05 0.22", "O 129 (InGaZn) 3.19 -0.27 -0.29", "O 90 (InGa2) 3.21 0.22 0.16", "Ga 28 (4 O) 3.25 0.46 -0.07", "Ga 48 (4 O) 3.30 0.06 0.13", "Ga 25 (4 O) 3.37 0.39 0.12", "O 72 (InGaZn) 3.39 -0.32 0.23", "Ga 40 (4 O) 3.54 -0.36 0.22", "O 105 (InGa3) 3.67 0.65 0.20", "Ga 45 (4 O) 3.68 0.11 0.15", "Ga 39 (5 O) 3.78 -0.06 0.09", "O 155 (In3Zn) 3.80 -0.20 -0.02", "Ga 34 (5 O) 3.89 0.13 0.17"]}, "initial-state_shifts_in_r²SCAN_of_the_cell's_101_O": {"mean_change_from_the_perfect_film_of_the_16_within_4_Å_eV": 0.12, "greatest_eV": {"here": 0.96, "at_the_same_sites_in_the_perfect_film": 0.82}, "number_over_+0.8_eV": {"here": 5, "at_the_same_sites_in_the_perfect_film": 3}}, "rough_addition_to_the_shifts_beside_the_defect_if_it_were_alone,_with_no_background_or_free_carriers,_as_a_point_charge_in_the_film's_calculated_static_permittivity_eV": -0.2, "mean_seconds_for_one_hole_on_16_vCPUs,_with_the_last_two_starting_from_r²SCAN's_orbitals": {"the start in PBEsol": 271, "r²SCAN": 430, "LAK": 526, "HSE06": 3061}, "run_times": ["r²SCAN ground state, with core levels and field gradients, in VASP, 2 runs (174 atoms): 511 to 784 s each on 16 vCPUs (AMD EPYC, Intel Xeon).", "single points with a core hole in r²SCAN, then LAK, then HSE06, in VASP, 3 runs (174 atoms): 3,467 to 5,368 s each on 16 vCPUs (AMD EPYC, Intel Xeon).", "LAK ground state, with core levels and field gradients, in VASP (174 atoms): 833 s on 16 vCPUs (Intel Xeon).", "HSE06 ground state, with core levels and field gradients, in VASP (174 atoms): 3,553 s on 16 vCPUs (Intel Xeon)."]}